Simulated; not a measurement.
{"formula": "LiBa2Ge3", "space_group": "Fddd", "property": "electric field gradients and quadrupole couplings", "method": {"name": "r²SCAN", "program": "dft", "known_error": "In our tests on 74 crystals, 83 quadrupole couplings of various elements lay typically 10% from the measured ones, and within 25% four times in five, though small ones can be far off."}, "notes": ["The gradients are for atoms at rest. Vzz is the tensor's principal value of largest size. A coupling is the size of eQVzz/h, for the isotope's tabulated quadrupole moment Q (Stone, IAEA, INDC(NDS)-0833, 2021). A site's number counts its element's sites in the structure's order."], "caution": "The crystal's structure or ground state is in some doubt; see the notes after the results.", "values": {"sites": {"Li": {"Vzz_1e21_V_per_m2": 0.26, "asymmetry": 0.06, "Vzz_axis": "along c", "isotope": "7Li", "quadrupole_coupling_size_MHz": 0.254, "highest_NQR_line_MHz": 0.127}, "Ba1": {"Vzz_1e21_V_per_m2": 4.25, "asymmetry": 0.25, "isotope": "137Ba", "quadrupole_coupling_size_MHz": 24.2, "highest_NQR_line_MHz": 12.2}, "Ba2": {"Vzz_1e21_V_per_m2": 4.69, "asymmetry": 0.11, "isotope": "137Ba", "quadrupole_coupling_size_MHz": 26.8, "highest_NQR_line_MHz": 13.4}, "Ge1": {"Vzz_1e21_V_per_m2": 6.47, "asymmetry": 0.17, "isotope": "73Ge", "quadrupole_coupling_size_MHz": 30.7, "highest_NQR_line_MHz": 5.1}, "Ge2": {"Vzz_1e21_V_per_m2": 6.06, "asymmetry": 0.4, "isotope": "73Ge", "quadrupole_coupling_size_MHz": 28.7, "highest_NQR_line_MHz": 4.72}}}, "structure": {"origin_choice": 2, "cell": {"a": 8.888, "b": 15.449, "c": 19.618}, "sites": [["Li", "16f", 0.125, 0.2928, 0.125], ["Ba", "16g", 0.125, 0.125, 0.0008], ["Ba", "16g", 0.125, 0.125, 0.5023], ["Ge", "16f", 0.125, 0.4622, 0.125], ["Ge", "32h", 0.119, 0.2938, 0.8791]], "relaxed_in": "r²SCAN", "starting_structure": "a calculated one from the Materials Project"}, "ground_state": {"method": "r²SCAN", "program": "dft", "energy_above_hull_meV_per_atom": 0, "magnetic_order": "none"}, "notes_on_the_results": {"notes": ["Among the atoms of Li, Vzz lies along 2 different directions.", "The remaining notes are on the crystal's structure and ground state.", "In r²SCAN, a gap as narrow as this crystal's is often half the real one, or less."]}, "run_times": {"this_property": ["r²SCAN single point with electric field gradients (24 atoms, 75 k-points): 17 s on 16 vCPUs (AMD EPYC)."]}}